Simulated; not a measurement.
{"formula": "Ti7TaN8", "space_group": "Fm-3m", "property": "orbital make-up of the electronic states", "method": {"name": "r²SCAN, with Löwdin's projections of the states", "program": "our DFT code", "known_error": "In our tests on 61 crystals, our DFT code and VASP agreed within 0.05 eV on a centre and 1 point on a share nine times in ten, but another choice of orbitals often changes a share by 10 to 60% of itself, and typically moves a centre by 0.1 eV, or by 0.3 for an early metal's d and 0.7 for a metal's p."}, "notes": ["Our DFT code projects the states on free atoms' orbitals, made orthogonal by Löwdin's method, and our own script averages over energy, so counts and shares are approximate.", "A shell's centre is the mean energy of the middle 80% of its filled states, over all its element's atoms, and its marks are the means around their 10% and 90% points. Its count includes its share of the bonds, so a formally empty shell has one too.", "What a shell has below the lowest energy that is counted, as in the 2s bands of N, O and F, is left out, so its count can be short.", "Energies are from the Fermi level, and states are counted down to −12 eV. A shell may have gaps between its marks, so its centre is a mean and needn't be a level. Weight in a distant band can pull a mark far out, and the centre too.", "Densities of states are of both spins, and are converged to about 5%, except beside narrow peaks and in dips. Those at the Fermi level are averaged over about 0.1 eV, so beside a steep edge they take in its tail.", "The rest of the states lies in shells that aren't named, such as most elements' outer s, or in no orbital, as between the atoms. Most metals' empty p shells aren't projected on, so their neighbours' counts and shares take in part of that weight.", "These states are calculated without spin–orbit coupling, which would split Ta 5d."], "structure": {"cell": {"a": 8.513}, "sites": [["Ti", "4a", 0, 0, 0], ["Ti", "24d", 0, 0.25, 0.25], ["Ta", "4b", 0.5, 0.5, 0.5], ["N", "8c", 0.25, 0.25, 0.25], ["N", "24e", 0.2483, 0, 0]], "relaxed_in": "r²SCAN", "starting_structure": "an ordered model of a disordered alloy, made by putting other elements into a structure from the Materials Project or the Crystallography Open Database and relaxing it with the learned potential PET-OMat"}, "values": {"filled_shells": {"Ti 3d": {"electrons_per_atom": 2.5, "centre_eV": -4.04, "lower_mark_eV": -7.0, "upper_mark_eV": -0.4}, "Ta 5d": {"electrons_per_atom": 3.1, "centre_eV": -5.12, "lower_mark_eV": -7.7, "upper_mark_eV": -0.7}, "N 2p": {"electrons_per_atom": 4.2, "centre_eV": -5.77, "lower_mark_eV": -7.5, "upper_mark_eV": -3.8}}, "states_at_the_fermi_level_per_eV_per_atom": 0.39, "mean_states_per_eV_per_atom_in_ranges_from_the_fermi_level": {"−1.5 to 0 eV": 0.29, "−0.3 to 0 eV": 0.39, "0 to 0.3 eV": 0.45, "0 to 1.5 eV": 0.67}, "shares_at_the_fermi_level_percent": {"Ti 3d": 77, "N 2p": 13, "Ta 5d": 7, "the rest": 2}, "states_at_the_fermi_level_per_eV_per_atom_of_its_element": {"Ti 3d": 0.7, "Ta 5d": 0.44, "N 2p": 0.1}}, "ground_state": {"method": "r²SCAN", "program": "our DFT code", "energy_above_hull_meV_per_atom": 30, "magnetic_order": "none"}, "notes_on_the_results": {"notes": ["Within 1.5 eV of the Fermi level the density of states, per eV and atom and averaged over about 0.1 eV, is highest (1.18) at the upper end of that range. Within 1.5 eV of the Fermi level it is lowest (0.16) at the lower end of that range."]}, "run_times": {"this_property": ["Our DFT code, r²SCAN single point with density of states (16 atoms, 7×7×7 k-mesh, 14×14×14 k-mesh for the density of states): 11 s on 16 vCPUs (AMD EPYC)."]}}